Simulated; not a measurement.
{"series": "Responses to fields and strains: ZrO2 with 2n La on cation sites and n anion vacancies, in a cell of 32 formula units, as a (001) film at 0% strain", "what_changes": "the number n", "about": "These values are gathered from the members' own records, and the series may have further members that aren't given here. A pair of members is compared in the methods that have both. The methods disagree on it if two put it in opposite orders, each by more than any stated margin, and it's otherwise too close to tell if one is within that margin. Signs are counted likewise. A percentage is null where the mean size is within the margin. Agreement between methods doesn't show that they're right.", "quantities": [{"quantity": "the polar phase's static permittivity normal to the film", "methods_and_checks": ["DFT, for one domain at 0 K, from structures that the learned potential PET-MAD proposed. Each functional has its own relaxations. Against measurements, the static permittivity of stress-free cells in r²SCAN+rVV10 had errors of −31 to +145% (8 values) in HfO2 and its alloys and −11 to +27% (6 values) in ZrO2 and its alloys."], "members": [{"member": "n = 0 (Zr32O64)", "r²SCAN+rVV10": 26.7, "r²SCAN": 27.6, "PBEsol": 27.4, "LDA": 25.5}, {"member": "n = 1 (Zr30La2O63)", "r²SCAN+rVV10": 28.9, "r²SCAN": 29.8, "PBEsol": 29.8, "LDA": 28.1}, {"member": "n = 2 (Zr28La4O62)", "note": "In every method the polar cell lies 39 to 41% of the way from the pure phase to the tetragonal phase, so its piezoelectric constants can be far from an undistorted one's.", "r²SCAN+rVV10": 34.7, "r²SCAN": 36.0, "PBEsol": 38.3}], "agreement": {"margin": 0.3, "all methods": {"on_each_member's_sign": {"agree": 3, "disagree": 0}, "on_each_pair's_order": {"agree": 3, "disagree": 0}}, "r²SCAN against r²SCAN+rVV10": {"on_each_member's_sign": {"agree": 3, "disagree": 0}, "on_each_pair's_order": {"agree": 3, "disagree": 0}, "mean_absolute_difference_as_percent_of_the_mean_size": 3.4, "mean_absolute_difference_in_changes_between_members_as_percent_of_their_mean_size": 5.0}, "PBEsol against r²SCAN+rVV10": {"on_each_member's_sign": {"agree": 3, "disagree": 0}, "on_each_pair's_order": {"agree": 3, "disagree": 0}, "mean_difference": 1.73, "mean_absolute_difference_as_percent_of_the_mean_size": 5.8, "mean_absolute_difference_in_changes_between_members_as_percent_of_their_mean_size": 36.2}, "LDA against r²SCAN+rVV10": {"on_each_member's_sign": {"agree": 2, "disagree": 0}, "on_each_pair's_order": {"agree": 1, "disagree": 0}, "mean_difference": -1.0, "mean_absolute_difference_as_percent_of_the_mean_size": 3.6, "mean_absolute_difference_in_changes_between_members_as_percent_of_their_mean_size": 18.2}}}, {"quantity": "the polar phase's e33, in C/m²", "methods_and_checks": ["DFT, for one domain at 0 K, from structures that the learned potential PET-MAD proposed. Each functional has its own relaxations. Signs are for an axis along the polarisation, as counted from the fluorite structure. This quantity wasn't checked against measurements in HfO2 or ZrO2."], "members": [{"member": "n = 0 (Zr32O64)", "r²SCAN+rVV10": -1.66, "r²SCAN": -1.49, "PBEsol": -1.57, "LDA": -1.78}, {"member": "n = 1 (Zr30La2O63)", "r²SCAN+rVV10": -1.67, "r²SCAN": -1.48, "PBEsol": -1.57, "LDA": -1.83}, {"member": "n = 2 (Zr28La4O62)", "note": "In every method the polar cell lies 39 to 41% of the way from the pure phase to the tetragonal phase, so its piezoelectric constants can be far from an undistorted one's.", "PBEsol": -0.15}]}, {"quantity": "the polar phase's d33 with its plane clamped, in pm/V", "methods_and_checks": ["DFT, for one domain at 0 K, from structures that the learned potential PET-MAD proposed. Each functional has its own relaxations. Signs are for an axis along the polarisation, as counted from the fluorite structure. This quantity wasn't checked against measurements in HfO2 or ZrO2."], "members": [{"member": "n = 0 (Zr32O64)", "r²SCAN+rVV10": -4.42, "r²SCAN": -3.91, "PBEsol": -4.3, "LDA": -4.77}, {"member": "n = 1 (Zr30La2O63)", "r²SCAN+rVV10": -4.87, "r²SCAN": -4.28, "PBEsol": -4.69, "LDA": -5.29}, {"member": "n = 2 (Zr28La4O62)", "note": "In every method the polar cell lies 39 to 41% of the way from the pure phase to the tetragonal phase, so its piezoelectric constants can be far from an undistorted one's.", "PBEsol": -0.5}]}, {"quantity": "the tetragonal phase's static permittivity normal to the film, with its fourfold axis in the film's plane", "methods_and_checks": ["DFT, for one domain at 0 K, from structures that the learned potential PET-MAD proposed. Each functional has its own relaxations. Against measurements, the static permittivity of stress-free cells in r²SCAN+rVV10 had errors of −31 to +145% (8 values) in HfO2 and its alloys and −11 to +27% (6 values) in ZrO2 and its alloys."], "members": [{"member": "n = 0 (Zr32O64)", "r²SCAN+rVV10": 69.7, "r²SCAN": 81.7, "PBEsol": 76.4, "LDA": 58.3}, {"member": "n = 1 (Zr30La2O63)", "r²SCAN+rVV10": 77.6, "r²SCAN": 95.6, "PBEsol": 75.0, "LDA": 59.7}, {"member": "n = 2 (Zr28La4O62)", "note": "In every method the tetragonal cell has distorted with the cell's own period, and only 24 to 76% of the Hf and Zr that could have eight bonds keep them. That can halve its permittivity.", "r²SCAN+rVV10": 81.9, "r²SCAN": 39.7, "PBEsol": 50.0, "LDA": 37.4}], "agreement": {"margin": 0.6, "all methods": {"on_each_member's_sign": {"agree": 3, "disagree": 0}, "on_each_pair's_order": {"agree": 0, "disagree": 3}}, "r²SCAN against r²SCAN+rVV10": {"on_each_member's_sign": {"agree": 3, "disagree": 0}, "on_each_pair's_order": {"agree": 1, "disagree": 2}, "mean_difference": -4.07, "mean_absolute_difference_as_percent_of_the_mean_size": 31.5, "mean_absolute_difference_in_changes_between_members_as_percent_of_their_mean_size": 493.4}, "PBEsol against r²SCAN+rVV10": {"on_each_member's_sign": {"agree": 3, "disagree": 0}, "on_each_pair's_order": {"agree": 0, "disagree": 3}, "mean_difference": -9.27, "mean_absolute_difference_as_percent_of_the_mean_size": 18.0, "mean_absolute_difference_in_changes_between_members_as_percent_of_their_mean_size": 316.4}, "LDA against r²SCAN+rVV10": {"on_each_member's_sign": {"agree": 3, "disagree": 0}, "on_each_pair's_order": {"agree": 1, "disagree": 2}, "mean_difference": -24.6, "mean_absolute_difference_as_percent_of_the_mean_size": 32.2, "mean_absolute_difference_in_changes_between_members_as_percent_of_their_mean_size": 271.3}}}, {"quantity": "the monoclinic phase's static permittivity normal to the film, with its long axis (when stress-free) along the film's normal and its twofold axis in the film's plane", "methods_and_checks": ["DFT, for one domain at 0 K, from structures that the learned potential PET-MAD proposed. Each functional has its own relaxations. Against measurements, the static permittivity of stress-free cells in r²SCAN+rVV10 had errors of −31 to +145% (8 values) in HfO2 and its alloys and −11 to +27% (6 values) in ZrO2 and its alloys."], "members": [{"member": "n = 0 (Zr32O64)", "r²SCAN+rVV10": 16.4, "r²SCAN": 16.8, "PBEsol": 17.0, "LDA": 16.0}, {"member": "n = 1 (Zr30La2O63)", "r²SCAN+rVV10": 17.5, "r²SCAN": 17.8, "PBEsol": 17.9, "LDA": 16.9}, {"member": "n = 2 (Zr28La4O62)", "r²SCAN+rVV10": 18.1, "r²SCAN": 18.6, "PBEsol": 18.7, "LDA": 17.7}], "agreement": {"margin": 0.2, "all methods": {"on_each_member's_sign": {"agree": 3, "disagree": 0}, "on_each_pair's_order": {"agree": 3, "disagree": 0}}, "r²SCAN against r²SCAN+rVV10": {"on_each_member's_sign": {"agree": 3, "disagree": 0}, "on_each_pair's_order": {"agree": 3, "disagree": 0}, "mean_difference": 0.4, "mean_absolute_difference_as_percent_of_the_mean_size": 2.3, "mean_absolute_difference_in_changes_between_members_as_percent_of_their_mean_size": 11.8}, "PBEsol against r²SCAN+rVV10": {"on_each_member's_sign": {"agree": 3, "disagree": 0}, "on_each_pair's_order": {"agree": 3, "disagree": 0}, "mean_difference": 0.533, "mean_absolute_difference_as_percent_of_the_mean_size": 3.1, "mean_absolute_difference_in_changes_between_members_as_percent_of_their_mean_size": 11.8}, "LDA against r²SCAN+rVV10": {"on_each_member's_sign": {"agree": 3, "disagree": 0}, "on_each_pair's_order": {"agree": 3, "disagree": 0}, "mean_difference": -0.467, "mean_absolute_difference_as_percent_of_the_mean_size": 2.7, "mean_absolute_difference_in_changes_between_members_as_percent_of_their_mean_size": 11.8}}}]}